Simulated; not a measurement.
{"material": "amorphous Ti₆₆La₃₄ oxide", "family": "amorphous high-κ oxides", "design": {"base": "Ti", "second": "La", "second_percent": 34, "third": null, "third_percent": 0, "fourth": null, "fourth_percent": 0, "nitrogen": 0}, "nominal_atomic_percent": {"La": 12.01, "O": 64.66, "Ti": 23.32}, "method": "One cell of this glass, which learned potentials quenched from the melt and DFT then relaxed. One cell's values scatter about the glass's. Springs kept the hot anions from pairing. So fast a quench leaves more disorder than a real glass has, and the composition may really crystallise or unmix. VASP then calculated the cells in r²SCAN+rVV10 at one k-point, without spin. A learned potential proposes how the ions follow a strain or a field, and directions in which it slides are pinned. That can leave one cell's modulus a fifth too high. The moduli are Voigt's averages, an upper bound. Neighbours are counted within 1.32 times the cation's usual distance to its three nearest anions, and their means are over the cations. The mean bond length averages each kind of bond's median. The formation energy is from the elements' crystals and molecules, with no correction. The electrons' responses are plain r²SCAN's. The spectrum is of independent electrons on a finer mesh, with the empty bands raised by HSE06's shift. Tauc's line is fitted where α is 30,000 to 200,000 per cm, and no gap is given where it ends well below the cells' lowest transitions. The index is at 633 nm, from ε∞ in a finite field, with that spectrum's dispersion.", "check_against_measurements": {"summary": "Against measurements on dense films and bulk glasses of oxides and oxynitrides, this method's mean error, and its root-mean-square error in a change, were: density 1% low and 5% (45 cases); Young's modulus 18% low and 21% (29 cases); index 1% high and 3% (34 cases); dielectric constant κ 3% low and 37% (76 cases); Tauc gap 13% low and 23% (31 cases, and 1 with no value). Over amorphous materials of all sorts, they were 1% high and 2% for 50 bond lengths, and 1% high and 13% for 53 coordination numbers. No formation energy or thermal conductivity was compared.", "properties": {"density": {"bar": "met", "least_change_taken_as_resolved": "12%"}, "Young's modulus": {"bar": "missed, with an error in a change of 21% (23% among films), against a bar of 11% and 64% for predicting no change", "least_change_taken_as_resolved": "26%"}, "refractive index": {"bar": "missed, with an error in a change of 4.1% among films, against a bar of 3.5% and 19% for predicting no change", "least_change_taken_as_resolved": "7%"}, "dielectric constant κ": {"bar": "missed, with an error in a change of 37% (45% among films), against a bar of 15% and 90% for predicting no change", "least_change_taken_as_resolved": "57%"}, "Tauc gap": {"bar": "missed, with an error in a change of 23%, against a bar of 9% and 39% for predicting no change", "least_change_taken_as_resolved": "26%"}, "mean bond length": {"bar": "missed, with an error in a change of 2.7% among films, against a bar of 2% and 22% for predicting no change", "least_change_taken_as_resolved": "4%"}, "mean coordination number": {"bar": "missed, with an error in a change of 13% (15% among films), against a bar of 10% and 69% for predicting no change", "least_change_taken_as_resolved": "17%"}}}, "known_limit": "In the comparison with measurements, five of nine films with much La or Zr had a calculated κ of 1.6 to 1.8 times the measured one, though two of LaLuO₃ had a third too little. So a rise in κ that comes from adding either may not be real.", "atoms_in_the_cell": {"La": 12, "O": 64, "Ti": 23}, "density_g_per_cm3": 4.948, "youngs_modulus_gpa": 118.782, "mean_coordination": 6.486, "mean_bond_length_angstrom": 2.201, "formation_energy_ev_per_atom": -3.537, "bulk_modulus_gpa": 112.101, "shear_modulus_gpa": 44.877, "failures": [], "structure_from_the_learned_potential": {"cubic_cell_side_angstrom": 10.844, "positions_angstrom": {"La": [[8.344, 2.64, 4.83], [5.169, 5.606, 9.72], [1.085, 9.961, 10.29], [4.886, 10.493, 8.869], [6.55, 2.304, 1.271], [6.415, 6.011, 3.014], [9.507, 7.139, 7.817], [3.117, 0.271, 2.592], [0.473, 0.179, 6.634], [4.476, 2.855, 5.895], [9.518, 7.672, 1.311], [1.243, 5.511, 10.842]], "O": [[1.298, 7.853, 0.721], [6.629, 9.923, 10.468], [10.458, 1.932, 1.004], [2.834, 2.572, 3.531], [8.152, 3.824, 2.519], [4.206, 2.026, 1.372], [6.15, 9.536, 6.85], [7.618, 6.191, 0.738], [0.994, 4.425, 4.462], [7.626, 5.711, 8.663], [7.434, 8.814, 1.895], [2.359, 6.697, 4.906], [5.528, 7.785, 8.805], [8.428, 7.148, 3.658], [8.852, 4.578, 6.43], [0.641, 3.392, 8.901], [2.539, 5.717, 2.306], [4.107, 10.155, 4.557], [2.853, 9.376, 8.734], [9.538, 8.908, 6.067], [8.948, 0.638, 6.186], [3.821, 9.488, 0.629], [10.717, 5.312, 2.101], [9.51, 9.665, 0.037], [6.46, 3.348, 7.455], [8.356, 1.062, 2.706], [2.165, 1.873, 6.035], [2.688, 1.024, 9.963], [8.937, 3.016, 8.586], [6.714, 4.458, 5.003], [4.961, 7.279, 4.584], [9.859, 6.467, 10.095], [10.602, 2.572, 6.087], [5.106, 7.576, 1.685], [9.566, 9.761, 3.117], [9.698, 4.012, 0.072], [6.96, 3.812, 10.3], [0.173, 7.488, 3.724], [10.399, 2.571, 3.388], [0.985, 10.747, 1.686], [5.826, 10.679, 2.283], [4.271, 4.69, 4.098], [8.533, 9.293, 8.361], [10.498, 0.705, 9.084], [2.927, 4.543, 6.442], [2.392, 3.587, 0.792], [0.801, 0.655, 4.132], [3.841, 7.917, 6.624], [7.261, 0.627, 8.24], [3.428, 6.496, 0.017], [0.493, 8.614, 8.221], [6.091, 1.496, 4.692], [3.379, 3.939, 9.174], [5.194, 5.71, 6.981], [1.807, 9.16, 5.929], [7.298, 9.884, 4.765], [8.245, 1.456, 10.45], [7.362, 6.999, 6.449], [4.661, 0.755, 6.806], [5.329, 1.905, 9.788], [2.764, 8.609, 3.012], [0.33, 5.329, 7.326], [5.132, 4.411, 1.571], [2.352, 6.414, 8.468]], "Ti": [[3.152, 7.788, 1.268], [10.225, 3.739, 7.387], [5.678, 7.657, 7.064], [7.064, 2.391, 8.876], [3.518, 2.455, 10.449], [1.18, 5.905, 3.55], [9.85, 3.662, 1.936], [5.534, 10.763, 5.448], [2.182, 8.166, 7.659], [5.754, 9.206, 1.141], [8.074, 10.052, 6.725], [8.34, 5.208, 10.278], [10.497, 0.68, 2.609], [3.518, 3.94, 2.263], [9.56, 8.308, 4.324], [1.275, 2.547, 4.62], [3.124, 8.507, 4.792], [8.308, 10.488, 9.816], [3.979, 5.936, 5.379], [7.599, 10.283, 3.029], [10.102, 2.25, 9.978], [2.06, 4.697, 7.953], [7.079, 5.131, 6.648]]}}, "structure_relaxed_by_dft": {"cubic_cell_side_angstrom": 10.837, "positions_angstrom": {"La": [[8.357, 2.665, 4.816], [5.167, 5.589, 9.719], [1.097, 9.942, 10.272], [4.879, 10.49, 8.884], [6.561, 2.304, 1.27], [6.406, 6.008, 2.999], [9.502, 7.124, 7.813], [3.143, 0.27, 2.568], [0.455, 0.16, 6.611], [4.501, 2.88, 5.912], [9.539, 7.663, 1.331], [1.257, 5.498, 10.82]], "O": [[1.299, 7.844, 0.721], [6.636, 9.926, 10.46], [10.442, 1.927, 0.994], [2.844, 2.571, 3.536], [8.145, 3.823, 2.519], [4.219, 2.033, 1.373], [6.119, 9.53, 6.854], [7.616, 6.201, 0.748], [0.978, 4.419, 4.463], [7.619, 5.719, 8.664], [7.431, 8.818, 1.904], [2.363, 6.691, 4.872], [5.512, 7.773, 8.819], [8.415, 7.154, 3.67], [8.856, 4.589, 6.435], [0.626, 3.347, 8.899], [2.536, 5.689, 2.289], [4.065, 10.183, 4.579], [2.852, 9.374, 8.714], [9.533, 8.915, 6.074], [8.93, 0.64, 6.171], [3.821, 9.479, 0.613], [10.71, 5.306, 2.088], [9.496, 9.657, 0.068], [6.443, 3.363, 7.468], [8.348, 1.061, 2.68], [2.164, 1.888, 6.052], [2.695, 1.005, 9.969], [8.922, 2.995, 8.564], [6.709, 4.453, 5.012], [4.936, 7.305, 4.563], [9.858, 6.452, 10.087], [10.587, 2.565, 6.07], [5.116, 7.553, 1.641], [9.558, 9.758, 3.133], [9.688, 4.001, 0.057], [6.964, 3.818, 10.29], [0.173, 7.477, 3.709], [10.408, 2.565, 3.367], [0.995, 10.738, 1.689], [5.808, 10.666, 2.289], [4.281, 4.705, 4.074], [8.516, 9.267, 8.368], [10.437, 0.661, 9.084], [2.919, 4.56, 6.414], [2.394, 3.57, 0.785], [0.793, 0.652, 4.148], [3.828, 7.892, 6.613], [7.261, 0.624, 8.219], [3.419, 6.48, 0.006], [0.489, 8.604, 8.236], [6.082, 1.51, 4.681], [3.369, 3.925, 9.156], [5.191, 5.711, 6.976], [1.801, 9.128, 5.935], [7.279, 9.901, 4.781], [8.221, 1.464, 10.436], [7.347, 7.004, 6.455], [4.673, 0.784, 6.816], [5.33, 1.908, 9.781], [2.787, 8.597, 2.996], [0.326, 5.319, 7.363], [5.136, 4.413, 1.557], [2.365, 6.401, 8.456]], "Ti": [[3.162, 7.785, 1.25], [10.216, 3.72, 7.387], [5.663, 7.659, 7.079], [7.049, 2.385, 8.879], [3.52, 2.449, 10.441], [1.177, 5.887, 3.534], [9.841, 3.658, 1.922], [5.518, 10.778, 5.453], [2.172, 8.162, 7.646], [5.775, 9.195, 1.13], [8.043, 10.059, 6.743], [8.341, 5.226, 10.279], [10.494, 0.664, 2.608], [3.526, 3.932, 2.264], [9.56, 8.306, 4.335], [1.28, 2.536, 4.624], [3.144, 8.503, 4.774], [8.336, 10.48, 9.807], [3.971, 5.938, 5.36], [7.575, 10.291, 3.038], [10.086, 2.237, 9.967], [2.064, 4.692, 7.936], [7.078, 5.134, 6.652]]}}, "run_times": ["melt and quench on the learned potential PET-MAD-S 1.6 (with VASP's single points, to correct its pressure), 6 runs (99 to 102 atoms): 6,463 to 9,199 s each on 4 vCPUs (AMD EPYC).", "r²SCAN+rVV10 relaxation in VASP, 6 runs (99 to 102 atoms): 442 to 1,489 s each on 16 vCPUs (AMD EPYC, Intel Xeon).", "r²SCAN response to a field in VASP, 4 runs (99 to 102 atoms): 1,563 to 3,295 s each on 16 vCPUs (AMD EPYC, Intel Xeon).", "r²SCAN response to a field in VASP (again, by damped steps, as the Born charges had missed their sum rule) (99 atoms): 4,267 s on 16 vCPUs (AMD EPYC).", "r²SCAN+rVV10 force constants in VASP, 4 runs (99 to 102 atoms): 864 to 1,330 s each on 16 vCPUs (AMD EPYC, Intel Xeon).", "r²SCAN+rVV10 elastic constants in VASP, 6 runs (99 to 102 atoms): 1,382 to 2,035 s each on 16 vCPUs (AMD EPYC, Intel Xeon).", "HSE06 levels in VASP, 4 runs (99 to 102 atoms): 308 to 578 s each on 16 vCPUs (AMD EPYC, Intel Xeon).", "r²SCAN optical spectrum in VASP, 4 runs (99 to 102 atoms): 1,094 to 2,022 s each on 16 vCPUs (AMD EPYC)."]}